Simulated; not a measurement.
{"formula": "LiNpSnCl6", "space_group": "P-31c", "property": "band gap", "method": {"name": "HSE06, without phonons or spin–orbit coupling", "program": "dft", "known_error": "We have no test on such magnets, and in our tests on four magnetic dioxides of actinides HSE06 missed the measured gap by 0.3 eV on average."}, "notes": ["The least direct gap is taken within one spin.", "HSE06's band edges were sought on its k-mesh, at points where the ground state's bands lie at or near their edges, and where its own levels pointed to a narrower gap. So a place that symmetry doesn't fix is usually taken from those bands, and is only rough.", "Spin–orbit coupling, which is left out, splits a partly filled f shell, and may change this gap markedly.", "Coordinates of k are in the reciprocal axes of the conventional cell.", "The remaining notes are on the crystal's structure and ground state.", "A partly filled 5f shell has several states in r²SCAN, and a calculation can end in one that is up to 0.1 eV per atom above the lowest, with another gap and another ranking of the magnetic orders.", "The ground state's moments on neptunium are the spins alone, without the orbital moments that spin–orbit coupling brings. The real moments on neptunium, and their order, may be quite different, or they may vanish.", "r²SCAN puts the filled 5f levels of neptunium too high and the empty ones too low, so the real gap may be much wider than r²SCAN's, as it was by 1.5 to 2 eV in our tests of three dioxides.", "r²SCAN+rVV10 can choose the wrong magnetic order, or give one to a crystal that really has none."], "caution": "The crystal's structure or ground state is in some doubt; see the notes after the results.", "structure": {"cell": {"a": 6.757, "c": 12.224}, "sites": [["Li", "2c", "1/3", "2/3", 0.25], ["Np", "2d", "2/3", "1/3", 0.25], ["Sn", "2b", 0, 0, 0], ["Cl", "12i", 0.0201, 0.3596, 0.1286]], "relaxed_in": "r²SCAN+rVV10", "starting_structure": "a calculated one from the Alexandria database"}, "values": {"band_gap_eV": 3.42, "gap_type": "indirect", "valence_top_at": "near k = (0.32, −0.16, 0.03)", "conduction_bottom_at": "M", "least_direct_gap_eV": 3.47, "least_direct_gap_at": "M", "band_gap_with_spin_orbit_eV": null}, "ground_state": {"method": "r²SCAN+rVV10", "program": "dft", "energy_above_hull_meV_per_atom": 82, "band_gap_eV": 1.81, "band_gap_with_spin_orbit_eV": 1.67, "magnetic_order": "ferromagnetic", "kind_of_order_is_decided_in_this_method": false}, "notes_on_the_results": {"notes": ["Both edges belong to the majority spin.", "HSE06 with spin–orbit coupling isn't set up here for magnets. The change that the coupling makes in r²SCAN+rVV10 would leave a gap of 3.27 eV, but what it does to this partly filled shell there needn't hold in HSE06.", "The remaining notes are on the crystal's structure and ground state.", "The magnetic order is undecided, since the lowest states are too close to rank with confidence.", "The gap depends on the order: in r²SCAN+rVV10 and on the same k-points, another state, with opposed spins and no net moment, has a gap that is 0.07 eV wider.", "A distortion to a lower symmetry strains the crystal by up to 0.9% and shifts atoms by up to 0.03 Å, which is averaged out in the structure that is given."]}, "run_times": {"this_property": ["HSE06 single point with band energies, 2 runs (18 atoms, 18 k-points, bands at 6 k-points, spin-polarised): 3.4 to 4.8 min each on 16 vCPUs (AMD EPYC).", "PBEsol+U single point, 2 runs (18 atoms, 9 k-points, spin-polarised): 17 s to 3.4 min each on 4 vCPUs (Intel Xeon).", "PBEsol+U search for the lowest filling of the orbitals (18 atoms, 9 k-points, spin-polarised, light settings): 3.5 min on 4 vCPUs (Intel Xeon).", "Together these used 2.7 vCPU-hours."]}}